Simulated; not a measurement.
{"formula": "CaRu2SiP", "space_group": "I4mm", "property": "optical response and colour of a metal", "method": {"name": "r²SCAN", "program": "dft", "known_error": "In our tests on 21 metals, its reflectance near 633 nm missed the measured one by 4 percentage points in the median, but by 19 to 28 in copper, TiN and AuAl₂, and in an earlier test by 38 in VN."}, "notes": ["The spectrum is that of independent particles, without local fields or spin–orbit coupling. The free electrons' damping isn't calculated, but taken as 0.1 eV. The transitions between bands are smeared by 0.1 eV, and their lifetimes, which would smooth peaks and dips, are left out.", "A reflectance is a flat surface's at normal incidence, and the colour is that of its mirror reflection in daylight. They and ε are means over polarisations. The film is free-standing and has that mean ε, and the sunlight is AM1.5G. The sphere is far smaller than the wavelength, and a value for a range is a mean over photon energy. The dip is the lowest clear local minimum from 390 to 750 nm, and its place is only rough.", "The lowest plasmon is taken as the first energy at which ε₁ rises through zero with an ε₂ under 2, or under 5 if that zero is sharp. The strongest peak of energy loss can lie far higher. Over 8 eV ε₁ often grazes zero, so the plasmon can be many eV wide, and another zero could have counted. Its energy hasn't been tested against measurement."], "values": {"unscreened_plasma_energy_of_free_electrons_eV": 4.0, "least_unscreened_plasma_energy_over_polarisations_eV": 3.91, "polarisation_of_plasmon_and_onset": "none, as they are those of the mean ε", "lowest_plasmon_eV": 20.13, "interband_onset_eV": null, "reflectance_percent": {"450 nm": 40, "550 nm": 47, "633 nm": 45, "650 nm": 44}, "permittivity_at_633_nm": {"ε1": 7.5, "ε2": 17}, "dip_in_reflectance": {"wavelength_nm": 410, "reflectance_percent": 33}, "interband_ε2": {"0.5 eV": 24, "0.75 eV": 17, "1 eV": 16, "1.25 eV": 15, "1.5 eV": 12, "2 eV": 17, "3 eV": 8.7, "5 eV": 8.6}, "colour_CIELAB": {"L*": 74, "a*": -4, "b*": 7, "C*": 8}, "sunlight_absorbed_by_an_opaque_piece_percent": 52, "daylight_through_a_10_nm_film_percent": 28, "width_of_hyperbolic_range_eV": 0.0, "absorption_of_a_small_sphere_in_water_um2_per_um3": {"400 to 700 nm": 17, "700 to 1350 nm": 8.0}, "mean_interband_ε2_from_800_to_2500_nm": 16}, "structure": {"cell": {"a": 4.112, "c": 9.658}, "sites": [["Ca", "2a", 0, 0, 0], ["Ru", "4b", 0, 0.5, 0.2466], ["Si", "2a", 0, 0, 0.3674], ["P", "2a", 0, 0, 0.6344]], "relaxed_in": "r²SCAN", "starting_structure": "a calculated one from the Open Quantum Materials Database"}, "ground_state": {"method": "r²SCAN", "program": "dft", "energy_above_hull_meV_per_atom": 0, "magnetic_order": "none"}, "notes_on_the_results": {"notes": ["The free electrons' plasma energy is 4.00 eV (3.9 across c and 4.2 along c). The mean ε₁ first rises through zero at 1.06 eV, but with an ε₂ of 18 that is too damped to count as a plasmon. The lowest zero that is sharp, or has little loss, is the plasmon at 20.13 eV.", "Up to 8 eV, the mean ε₂ of the transitions between bands has a local peak of 17 at 2.1 eV. It is already over 1 at 0.3 eV, the lowest energy that is looked at, so no onset is given. A clear window, in which it stays under 1 just above the plasmon, is looked for only where the plasmon lies under 5 eV.", "At 633 nm, depending on the polarisation, it reflects 47% across c and 41% along c, a contrast of 6 points.", "Between 0.5 and 5 eV, a small sphere of it in water absorbs with its most prominent peak at 4.64 eV, where its cross-section for each volume is 48 μm² per μm³ and ε is −0.22 + 7.1i for the polarisation that absorbs most. The sphere's plasmon needs ε₁ near −3.5 and a small ε₂.", "From 7.48 eV to 8 eV, the highest that is looked at, ε₁ is negative for one polarisation and positive for another, and that is the widest of several such stretches. But to count as hyperbolic it has to be larger in size than ε₂ in both, and no such range is 0.05 eV wide. Within that stretch it comes nearest at 7.88 eV, where ε is 1.1 + 5.9i across c and −1.1 + 6.5i along c."]}, "run_times": {"this_property": ["r²SCAN single point with independent-particle optics (5 atoms, 864 k-points, 41 empty bands): 4.0 min on 4 vCPUs (AMD EPYC)."]}}